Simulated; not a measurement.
{"formula": "Tb2S3", "space_group": "Pnma", "property": "large polarons", "method": {"name": "r²SCAN, by Fröhlich's model and Feynman's solution of it, from the band masses, the Born charges and the vibrations at Γ", "program": "our DFT code", "known_error": "In our tests on six simple semiconductors and halides, the electrons' coupling lay within 20% of the value that follows from measurements in five (listed by Devreese, arXiv:cond-mat/0004497) and was half of it in CuCl (whose measured phonon we took from memory), and holes, edges of d or f bands and compounds of Pb, Bi or Po weren't tested; none of those tests used our PAW files with 4f in the core."}, "notes": ["With 4f held in the core, the band edges are those of the other electrons, and the real crystal may have a 4f level between them.", "Masses are in electron masses, at the polar phonons' energy from each band edge, and α is the Fröhlich coupling. The model leaves out short-range forces, which can trap a carrier whatever its α.", "Here k is in the reciprocal vectors of the cell that is given.", "The remaining notes are on the crystal's structure and ground state.", "Tb is calculated as trivalent, with its 4f electrons held in the core, so their moment and levels are left out. Its PAW file is pslibrary's, regenerated with an added f projector that was set by agreement with VASP."], "caution": "Some of these results are doubtful; see the notes after them.", "structure": {"cell": {"a": 7.329, "b": 3.901, "c": 15.232}, "sites": [["Tb", "4c", 0.1406, 0.25, 0.2046], ["Tb", "4c", 0.2659, 0.25, 0.9572], ["S", "4c", 0.0102, 0.25, 0.3924], ["S", "4c", 0.1508, 0.25, 0.7815], ["S", "4c", 0.3763, 0.25, 0.5677]], "relaxed_in": "r²SCAN", "starting_structure": "a calculated one from the Materials Project"}, "values": {"electron_frohlich_coupling": 1.02, "electron_polaron_binding_meV": 37, "electron_polaron_mass_m_e": 0.45, "hole_frohlich_coupling": null, "hole_polaron_binding_meV": null, "hole_polaron_mass_m_e": null, "mean_longitudinal_polar_phonon_meV": 35}, "ground_state": {"method": "r²SCAN", "program": "our DFT code", "energy_above_hull_meV_per_atom": 5, "magnetic_order_without_4f_moments": "none"}, "notes_on_the_results": {"notes": ["ε∞ is 7.26 and ε₀ is 18.6, and 1/ε∞ − 1/ε₀, as a mean over directions, is 0.0840. The longitudinal polar modes that screen most lie between 32 and 40 meV.", "Electrons, at Γ: the conductivity mass is 0.38, and α uses ⟨√m⟩² = 0.38. Summed over the polar modes, α is 1.02, and with a mean phonon of 35 meV the length √(ħ/2mω) is 16.9 Å. The polaron is bound by 36.5 meV, and its mass is 0.45.", "Holes, at a point near k = (0.42, 0, 0): the conductivity mass is 0.93, and α uses ⟨√m⟩² = 0.98. Summed over the polar modes, α is 1.65, and with a mean phonon of 35 meV the length √(ħ/2mω) is 10.5 Å. The polaron is bound by 59.6 meV, and its mass is 1.3. None of these numbers for the holes counts as a value, since in r²SCAN another valley at Γ, or a flat stretch of the band, lies within 0.05 eV of their edge, and the model leaves that out.", "With so narrow a calculated gap, ε∞ and a light band's mass can be far off, and the polarons' values with them.", "The remaining notes are on the crystal's structure and ground state.", "The crystal lies 5 meV per atom above another structure of this formula, one from the Materials Project in space group Pnma too but with its atoms arranged differently.", "At its size, the gap in r²SCAN is typically 20 to 40% too narrow, by our tests, and can be under half the real one."]}, "run_times": {"this_property": ["Our DFT code, r²SCAN DFPT Γ-point phonons, permittivity and Born charges with their ground state (20 atoms, 48 k-points, 384-point k-mesh for the field's response in a reduced basis): 16 min on 16 vCPUs (Intel Xeon).", "Our DFT code, r²SCAN single point with band energies, 2 runs (20 atoms, 24 k-points): 22 s (bands at 56 k-points) and 45 s (bands at 99 k-points) on 16 vCPUs (Intel Xeon).", "Our DFT code, r²SCAN single point with band energies, 3 runs (20 atoms, 24 k-points): from 18 s (bands at 1 k-point) to 20 s (bands at 4 k-points) on 4 vCPUs (Intel Xeon), summing to 56 s.", "Together these used 4.6 vCPU-hours."]}}